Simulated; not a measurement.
{"formula": "YNiSiN", "space_group": "P4/nmm", "property": "plasma frequency and Fermi velocity", "method": {"name": "r²SCAN", "program": "The DFT code and BoltzTraP2 26.3.1", "known_error": "In our tests on 28 metals, its plasma frequencies missed the measured ones by 13% in the median and were mostly too high, most of all in the magnets Fe and FeSn, at 1.7 and 2.6 times the measured."}, "notes": ["BoltzTraP2 interpolated the bands from 192 irreducible k-points. The sums over the Fermi surface are at 300 K, without spin–orbit coupling. The plasma frequency is Drude's, unscreened. All electrons are taken to have one mean free path λ, which isn't calculated. Correlations that make electrons heavier are left out."], "values": {"plasma_frequency_eV": 3.62, "rms_fermi_velocity_1e5_m_per_s": 4.05, "resistivity_times_mean_free_path_1e-16_ohm_m2": 16.6, "lowest_plasma_frequency_eV": 2.94, "highest_plasma_frequency_eV": 3.92, "resistivity_times_mean_free_path_along_best_axis_1e-16_ohm_m2": 14.3, "resistivity_times_mean_free_path_along_worst_axis_1e-16_ohm_m2": 24.8}, "structure": {"origin_choice": 2, "cell": {"a": 3.633, "c": 8.199}, "sites": [["Y", "2c", 0.25, 0.25, 0.3459], ["Ni", "2a", 0.75, 0.25, 0], ["Si", "2c", 0.25, 0.25, 0.8398], ["N", "2c", 0.25, 0.25, 0.6255]], "relaxed_in": "r²SCAN", "starting_structure": "a calculated one from the Alexandria database"}, "ground_state": {"method": "r²SCAN", "program": "dft", "energy_above_hull_meV_per_atom": 21, "magnetic_order": "none"}, "notes_on_the_results": {"notes": ["The plasma frequency is 3.92 eV in the ab plane and 2.94 along c, with a root mean square of 3.62. On their own k-mesh, these sums have 0.41 states per eV and atom at the Fermi level.", "The resistivity times λ is 14.3 × 10⁻¹⁶ Ω m² in the ab plane and 24.8 along c, with a harmonic mean of 16.6."]}, "run_times": {"this_property": ["r²SCAN single point with band energies, 2 runs (8 atoms, 384 k-points): 14 s (bands at 75 k-points) and 16 s (bands at 192 k-points) on 4 vCPUs (AMD EPYC).", "r²SCAN single point with band energies (8 atoms, 384 k-points, bands at 320 k-points): 9 s on 16 vCPUs (Intel Xeon).", "BoltzTraP2, band interpolation and Boltzmann transport, 2 runs (8 atoms, 4 bands): 4 s (75 irreducible k-points) and 4 s (192 irreducible k-points) on 4 vCPUs (AMD EPYC).", "Together these used 4.9 vCPU-minutes."]}}